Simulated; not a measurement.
{"formula": "SrBiO3", "space_group": "R3", "property": "effective masses", "method": {"name": "r²SCAN without spin–orbit coupling or phonons, as the bare bands' conductivity masses, averaged over each edge's carriers at 300 K", "program": "The DFT code and BoltzTraP2 26.3.1"}, "notes": ["A carrier's mass is the harmonic mean over directions.", "The distance to the next band is the least at one k-point, among the states within 0.1 eV of the edge.", "Spin–orbit coupling on its heavy atoms can change the masses markedly.", "Coordinates of k are in the reciprocal axes of the conventional cell.", "The remaining notes are on the crystal's structure and ground state.", "The gap in r²SCAN is typically 20 to 30% too narrow, by our tests."], "caution": "Some of these results are doubtful; see the notes after them.", "values": {"electron_mass_mₑ": 3.7, "electron_masses_by_direction_mₑ": {"in the ab plane": 3.8, "along c": 3.5}, "electron_density_of_states_mass_mₑ": 6.3, "effective_density_of_conduction_states_at_300_K_per_cm3": 3.9e+20, "conduction_bottom_at": "zone-boundary point k = (0, 0.5, 1)", "distance_to_the_next_conduction_band_eV": 1.7, "hole_mass_mₑ": 14, "hole_masses_by_direction_mₑ": {"in the ab plane": 11, "along c": 32}, "hole_density_of_states_mass_mₑ": 27, "effective_density_of_valence_states_at_300_K_per_cm3": 3.5e+21, "valence_top_at": "near k = (0.33, 0.12, 0.69)", "distance_to_the_next_valence_band_eV": 0.99}, "structure": {"cell": {"a": 6.001, "c": 15.801}, "sites": [["Sr", "3a", 0, 0, 0], ["Sr", "3a", 0, 0, 0.2686], ["Bi", "3a", 0, 0, 0.4842], ["Bi", "3a", 0, 0, 0.7834], ["O", "9b", 0.0628, 0.388, 0.066], ["O", "9b", 0.068, 0.7305, 0.55]], "relaxed_in": "r²SCAN", "starting_structure": "a calculated one from the Alexandria database"}, "ground_state": {"method": "r²SCAN", "program": "dft", "energy_above_hull_meV_per_atom": 39, "magnetic_order": "none"}, "notes_on_the_results": {"notes": ["HSE06 puts the valence top at zone-boundary point k = (0.5, 0, 0.5), so the holes' masses may differ from these.", "The remaining notes are on the crystal's structure and ground state.", "The crystal lies 39 meV per atom above another structure of this formula, a measured one (COD 1008815) in space group P2_1/c."], "on_the_method": {"known_error": "We have no test on bands as narrow as its electrons' and holes', whose masses depend strongly on the functional, and whose real carriers often hop as small polarons."}}, "run_times": {"this_property": ["r²SCAN single point with band energies, 2 runs (10 atoms, 4×4×4 k-mesh): 7 s (bands at 1 k-point) and 12 s (bands at 60 k-points) on 4 vCPUs (AMD EPYC).", "r²SCAN single point with band energies, 3 runs (10 atoms, 4×4×4 k-mesh): from 14 s (bands at 320 k-points) to 16 s (bands at 287 k-points) on 16 vCPUs (AMD EPYC), summing to 45 s.", "BoltzTraP2, band interpolation and Boltzmann transport (10 atoms, 2 bands, 307 irreducible k-points): 4 s on 4 vCPUs (AMD EPYC).", "Together these used 14 vCPU-minutes."]}}